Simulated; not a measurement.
{"formula": "Fr2NaRh3F12", "space_group": "R-3m", "property": "refractive index and optical absorption", "method": {"name": "r²SCAN by independent particles, moved to HSE06's gap, without excitons, local fields, phonons or spin–orbit coupling", "program": "dft"}, "notes": ["If this gap lies between the filled and the empty d levels of Rh, excitations within that shell can absorb light far below it.", "The onsets share the error of HSE06's gap. In our tests on 13 compounds of Ru, Rh or Os without moments, to which it gave under 2.3 eV, HSE06's gap was always wider than the measured one, by 0.35 eV on average.", "The remaining notes are on the crystal's structure and ground state.", "Nearly all the compounds of Fr from which the hull is built are copies of like elements' compounds, so a missing competing phase is likelier than usual.", "In our tests on compounds of Rh, Ir, Pd, Pt or Au with oxygen or a halogen, the gap in r²SCAN was typically 30 to 50% narrower than HSE06's, which may itself be too wide.", "With spin–orbit coupling a gap in r²SCAN is usually too narrow, so it needn't be nearer the real one than the gap without."], "caution": "Some of these results are doubtful; see the notes after them.", "values": {"refractive_index_at_long_wavelengths": 1.7, "electronic_permittivity": 2.88, "refractive_index_at_589_nm": 1.74, "refractive_index_at_589_nm_by_polarisation": {"across c": 1.77, "along c": 1.68}, "birefringence_at_long_wavelengths": 0.06, "birefringence_at_589_nm": 0.093, "abbe_number": 19, "onset_of_direct_absorption_at_1_per_μm_eV": 3.36, "onset_above_band_gap_eV": 0.03, "onset_of_direct_absorption_at_10_per_μm_eV": 4.03, "direct_absorption_at_589_nm_per_μm": 0, "efficiency_of_an_ideal_solar_cell_0.5_μm_thick_by_direct_absorption_percent": 1.9}, "structure": {"cell": {"a": 7.369, "c": 19.191}, "sites": [["Fr", "6c", 0, 0, 0.373], ["Na", "3a", 0, 0, 0], ["Rh", "9d", 0.5, 0, 0.5], ["F", "18h", 0.1362, 0.8638, 0.1829], ["F", "18h", 0.1464, 0.8536, 0.9347]], "relaxed_in": "r²SCAN", "starting_structure": "a guess, made by putting other elements into another crystal's structure, with its cell estimated from like compounds, by learned potentials and a fit to DFT's volumes"}, "ground_state": {"method": "r²SCAN", "program": "dft", "energy_above_hull_meV_per_atom": 0, "magnetic_order": "none"}, "notes_on_the_results": {"notes": ["The shift to HSE06's gap, of 1.80 eV, is probably set by d or f levels. It would then be false for the other transitions, and this spectrum far from the real one.", "Every transition is moved up by 1.80 eV, which makes the least direct gap 3.33 eV, as in HSE06. That is also its band gap.", "The transition across r²SCAN's least direct gap, at Γ, is forbidden or nearly so: its Kane energy 2|p|²/m is under 0.01 eV. No transition at that point up to 3.0 eV higher has a mean Kane energy of 1 eV.", "Some polarisation reaches 1 per μm at 3.35 eV, and at 4.51 eV all of them do, a spread of 1.17 eV. By axis, it is first reached at 3.35 eV across c and 4.51 eV along c.", "Up to 10 eV, the mean ε₂, smoothed by 0.1 eV, has peaks of 2.3 at 4.3 eV, 1.6 at 4.7 eV and 3.6 at 8.5 eV.", "The shift exceeds the gap that it corrects, so the strength of the absorption near the edge is uncertain.", "Spin–orbit coupling, which is left out, narrows the least direct gap by 0.16 eV, and may move the onsets by as much."], "on_the_method": {"known_error": "In our test on pyrite, in which so large a shift was set by d levels, this method put the edge of absorption over 1 eV too high."}}, "run_times": {"this_property": ["HSE06 single point with band energies (18 atoms, 3×3×3 k-mesh, bands at 4 k-points): 30 s on 32 vCPUs (Intel Xeon).", "r²SCAN single point with independent-particle optics, 2 runs (18 atoms, 4×4×4 k-mesh): 37 s (1 k-point for the optics, 43 empty bands) and 18 min (77 empty bands, k·p interpolation between the k-points) on 4 vCPUs (Intel Xeon).", "Together these used 89 vCPU-minutes."]}}